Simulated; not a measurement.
{"series": "Sb in place of the Si on the dangling bonds in a stack of SiO₂ on the polar faces of 4H-SiC", "what_changes": "the site", "about": "These values are gathered from the members' own records, and the series may have further members that aren't given here. A pair of members is compared in the methods that have both. The methods disagree on it if two put it in opposite orders, each by more than any stated margin, and it's otherwise too close to tell if one is within that margin. Signs are counted likewise. A percentage is null where the mean size is within the margin. Agreement between methods doesn't show that they're right.", "quantities": [{"quantity": "the energy that passivation takes up, in eV, with atoms exchanged with their elements and the Fermi level at mid-gap in 4H-SiC", "methods_and_checks": ["Plane-wave PAW DFT, with waves that fade out about a cutoff of 510 eV and end at 561, the one k-point (¼, ¼, ¼) and 0.01 eV of Gaussian smearing. The meta-GGA r²SCAN and the screened hybrid HSE06 each relaxed all the atoms, at a fixed lattice. The learned potential PET-MAD proposed the forms. Each defect is in its lowest held charge, and a group such as OH is whole unless a note says otherwise. A layer's band edges are calculated apart, in the same functional on a k-mesh, and lined up by the potential at its inner atoms. They are the bulk material's, and lack a thin layer's confinement, though a monolayer's are those of the lone sheet. A crystal's have r²SCAN's shift from spin–orbit coupling, which nothing else has, and a glass's lie in the tails of its bands. Against 10 measured activation energies of H₂'s reaction with dangling bonds and of the H's loss, with zero-point terms, HSE06 was 0.35 eV off on average (16% of their size). That missed our marks, but beat predicting no change between like cases. The others' mean misses were: HISS 0.36 eV (17%), r²SCAN 0.39 eV (18%). At the Si and Ge of a channel, its barriers counted from H₂ in the gas were on average 0.33 eV too low (21%), and its energies to free an H atom 0.48 eV too high (18%). Some of the measured barriers count from H₂ dissolved in the oxide, which could move that first error by 0.1 eV (6%) either way. Those are all in Si, SiGe, SiC or SiO₂, and no other material's, passivant's or step's energy was checked. r²SCAN's anharmonic X–H stretches were on average 2.6% from 12 measured ones, some of them on free surfaces. That failed our check, as it did no better between like cases than predicting no change. Against 10 measured levels of dangling bonds at Si and SiC under SiO₂, HSE06 was 0.58 eV off on average (28% of the gap). That failed our check, as it did no better between like cases than predicting no change. On Si its +1/0 levels were on average 0.31 eV too low (28%), and its 0/−1 levels 0.13 eV too high (12%). On SiC those of a C adatom over a second-layer C, which may not be the measured centre, were 2.01 eV too high (62%). On the hollow site, which was tried afterwards, its +1/0 level was 0.43 eV too low (13%), and its 0/−1 level 0.92 eV too high (28%). Against 46 measured levels of main-group defects in bulk crystals, placed in the middle of such stacks' channels, HSE06 gave a value for 43, and was 0.13 eV off on average (7% of the gap). That missed our marks, but beat predicting no change between like cases. Against 24 measured levels of transition metals placed likewise, HSE06 was 0.18 eV off on average (13% of the gap). That passed our check. Against 9 measured levels in insulators, which are less surely assigned, HSE06 gave a value for 7, and was 0.54 eV off on average (8% of the insulator's calculated gap), mostly too low. That missed our marks, but beat predicting no change between like cases. Against 36 measured valence offsets at insulators, HSE06 was 0.73 eV off on average (36% of their size), mostly too low. That missed our marks, but beat predicting no change between like cases. HSE06's isotropic hyperfine couplings were a median of 22% from 9 measured ones. That missed our marks, but beat predicting no change between like cases. For SiO₂ on the polar faces of 4H-SiC, the HSE06 barrier for holes from 4H-SiC into amorphous SiO₂, at its (0001) face, is 0.64 eV (23%) under the median of 4 laboratories' measurements, which span 1.1 eV. For SiO₂ on the polar faces of 4H-SiC, the HSE06 barrier for electrons from the valence edge of 4H-SiC into amorphous SiO₂, at its (0001) face, is 0.72 eV (12%) under one laboratory's measurement."], "members": [{"member": "a dangling bond on Si, backed by three C, at H183, 0.8 Å into the 4H-SiC from interface 1, the Si face, (0001), of 4H-SiC under SiO₂", "note": "At mid-gap HSE06 has the charge +1 when bare, and 0 with the passivant.", "HSE06": 1.08, "HISS": 1.08, "r²SCAN": 0.97}, {"member": "a dangling bond on Si, backed by three O, at H189, 4.6 Å into the amorphous SiO₂ from interface 1, the Si face, (0001), of 4H-SiC under SiO₂", "note": "At mid-gap HSE06 has the charge +1 when bare, and 0 with the passivant.", "HSE06": 1.8, "HISS": 2.06, "r²SCAN": 1.48}], "agreement": {"margin": 0.05, "all methods": {"on_each_member's_sign": {"agree": 2, "disagree": 0}, "on_each_pair's_order": {"agree": 1, "disagree": 0}}, "HISS against HSE06": {"on_each_member's_sign": {"agree": 2, "disagree": 0}, "on_each_pair's_order": {"agree": 1, "disagree": 0}, "mean_difference": 0.13, "mean_absolute_difference_as_percent_of_the_mean_size": 9.0, "mean_absolute_difference_in_changes_between_members_as_percent_of_their_mean_size": 36.1}, "r²SCAN against HSE06": {"on_each_member's_sign": {"agree": 2, "disagree": 0}, "on_each_pair's_order": {"agree": 1, "disagree": 0}, "mean_difference": -0.215, "mean_absolute_difference_as_percent_of_the_mean_size": 14.9, "mean_absolute_difference_in_changes_between_members_as_percent_of_their_mean_size": 29.2}}}]}